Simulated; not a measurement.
{"formula": "Zn4P6N12Te", "space_group": "I-43m", "property": "surface energy and band edges", "of": {"face": "(1 1 0)", "termination": "half a plane of P, with 2 N at 0.35 Å beneath it as cut"}, "method": {"name": "r²SCAN on a slab, with HSE06 for the band edges that are marked so", "program": "dft", "known_error": "In our tests on ten faces, ionisation energies were on average 0.4 eV off in HSE06 and 0.8 in r²SCAN, and up to 1.1 and 1.7 too low (MgO), and seven faces' affinities 0.3 and 0.4 eV off on average, and up to 0.9 and 1.2; the surface energy is untested."}, "notes": ["The band edges are the crystal's own, and leave out the face's states in the gap.", "The cut leaves half of one plane on each side, and a face that ends in a whole plane can have very different values.", "The cut breaks 8.2 P–N (1.63 Å) and 8.2 Zn–N (2.02 Å) bonds per nm², for the two new faces together.", "The slab is bare and stoichiometric. A learned potential (PET-OMat) chose its cut and starting positions, from which r²SCAN relaxed it, with its middle held. A reconstruction may have been missed.", "The remaining notes are on the crystal's structure and ground state.", "The gap in r²SCAN is typically 20 to 30% too narrow, by our tests.", "With spin–orbit coupling a gap in r²SCAN is usually too narrow, so it needn't be nearer the real one than the gap without."], "caution": "Some of these results are doubtful; see the notes after them.", "structure": {"cell": {"a": 8.3}, "sites": [["Zn", "8c", 0.1804, 0.1804, 0.1804], ["P", "12d", 0.25, 0.5, 0], ["N", "24g", 0.1423, 0.1423, 0.4172], ["Te", "2a", 0, 0, 0]], "relaxed_in": "r²SCAN", "starting_structure": "a guess, made by putting other elements into another crystal's structure, and relaxing or resizing it with learned potentials", "slab": {"atoms": 138, "thickness_A": 17.6, "surface_cell": {"a": 7.19, "b": 13.76, "gamma": 100.0}}}, "values": {"surface_energy_J_per_m2": 2.9, "ionisation_energy_eV": 7.16, "electron_affinity_eV": 2.16, "ionisation_energy_hse06_eV": 7.54, "electron_affinity_hse06_eV": 1.74, "gap_at_face_eV": 0.71, "filled_surface_states_above_valence_top_eV": 0.83, "empty_surface_states_below_conduction_bottom_eV": 3.46, "tensile_surface_stress_averaged_over_directions_N_per_m": 2.6, "outer_atoms_move_out_from_slab_middle_A": {"P": 0.04}}, "ground_state": {"method": "r²SCAN", "program": "dft", "energy_above_hull_meV_per_atom": 0, "magnetic_order": "none"}, "notes_on_the_results": {"notes": ["The face's states suggest that broken P–N bonds are left dangling, and a face that rebonds can have a far lower energy and other band edges.", "The surface stress isn't converged with thickness: a thinner slab gives 3.1 N/m.", "The values leave out spin–orbit coupling, which takes the crystal's gap from 5.00 to 4.87 eV, and can move both band edges.", "Another cut of this face, which the learned potential puts about as low or lower, wasn't calculated to the end or failed a check."]}, "run_times": {"this_property": ["The learned potential PET-OMat, first guess at the structure, which DFT may not use (23 atoms): 10 s on 4 vCPUs (AMD EPYC).", "The learned potential PET-OMat, screening and relaxations of candidate slabs, 4 runs: from 2.2 min (at most 128 atoms, 1 face) to 6.7 min (at most 128 atoms, 6 faces) on 16 vCPUs (AMD EPYC), summing to 17 min.", "r²SCAN single point, 20 runs: from 20 s (69 atoms, 9 k-points, cell with vacuum) to 6.9 min (138 atoms, 40 k-points, cell with vacuum) on 16 vCPUs (AMD EPYC), summing to 36 min.", "r²SCAN single point, 5 runs: from 13 s (23 atoms, 54 k-points) to 50 s (46 atoms, 30 k-points) on 4 vCPUs (AMD EPYC), summing to 2.4 min.", "r²SCAN relaxation in a fixed cell, 7 runs (cell with vacuum): from 24 s (69 atoms, 4 k-points, 6 steps) to 9.0 min (138 atoms, 24 k-points, 9 steps) on 16 vCPUs (AMD EPYC), summing to 20 min.", "r²SCAN single point with band energies, 2 runs (cell with vacuum): 78 s (115 atoms, 9 k-points, bands at 16 k-points) and 3.7 min (138 atoms, 12 k-points, bands at 17 k-points) on 16 vCPUs (AMD EPYC).", "r²SCAN single point with band energies (23 atoms, 3×3×3 k-mesh, bands at 1 k-point): 9 s on 4 vCPUs (AMD EPYC).", "HSE06 single point with band energies (23 atoms, 3×3×3 k-mesh, bands at 5 k-points): 25 s on 16 vCPUs (AMD EPYC).", "HSE06 single point, 3 runs (cell with vacuum): from 76 s (69 atoms, 4 k-points) to 5.8 min (92 atoms, 6 k-points) on 16 vCPUs (AMD EPYC), summing to 12 min.", "Together these used 24 vCPU-hours.", "These runs were for 6 cuts of its faces together."]}}